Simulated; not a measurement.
{"formula": "La2NiAl10", "space_group": "I4/mmm", "property": "electric field gradients and quadrupole couplings", "method": {"name": "r²SCAN", "program": "our DFT code", "known_error": "In our tests on 74 crystals, 83 quadrupole couplings of various elements lay typically 10% from the measured ones, and within 25% four times in five, though small ones can be far off."}, "notes": ["The gradients are for atoms at rest. Vzz is the tensor's principal value of largest size. A coupling is the size of eQVzz/h, for the isotope's tabulated quadrupole moment Q (Stone, IAEA, INDC(NDS)-0833, 2021). A site's number counts its element's sites in the structure's order.", "The gradient at Ni is less sure than the known error says. In our repeats of gradients over 0.3 × 10²¹ V/m² that passed our other checks, our DFT code's and VASP's sizes differed by over a quarter at 17 of 48 sites of Ni and 12 of 44 of Ir, against 4% of all others."], "caution": "Some of these results are doubtful; see the notes after them.", "structure": {"cell": {"a": 4.308, "c": 27.472}, "sites": [["La", "4e", 0, 0, 0.1454], ["Ni", "2a", 0, 0, 0], ["Al", "4d", 0, 0.5, 0.25], ["Al", "4e", 0, 0, 0.3047], ["Al", "4e", 0, 0, 0.3963], ["Al", "8g", 0, 0.5, 0.0473]], "relaxed_in": "r²SCAN", "starting_structure": "a calculated one, made by putting other elements into a structure from the Materials Project or the Crystallography Open Database and relaxing it with the learned potential PET-OMat"}, "values": {"sites": {"La": {"Vzz_1e21_V_per_m2": 5.96, "asymmetry": 0.0, "isotope": "139La", "quadrupole_coupling_size_MHz": 29.7, "highest_NQR_line_MHz": 6.36}, "Ni": {"Vzz_1e21_V_per_m2": 0.03}, "Al1": {"Vzz_1e21_V_per_m2": -1.53, "asymmetry": 0.0, "Vzz_axis": "along c", "isotope": "27Al", "quadrupole_coupling_size_MHz": 5.44, "highest_NQR_line_MHz": 1.63}, "Al2": {"Vzz_1e21_V_per_m2": -0.23, "asymmetry": 0.0, "Vzz_axis": "along c (towards a neighbouring Al)", "isotope": "27Al", "quadrupole_coupling_size_MHz": 0.824, "highest_NQR_line_MHz": 0.247}, "Al3": {"Vzz_1e21_V_per_m2": -0.29, "asymmetry": 0.0, "Vzz_axis": "along c (towards a neighbouring Al)", "isotope": "27Al", "quadrupole_coupling_size_MHz": 1.03, "highest_NQR_line_MHz": 0.308}, "Al4": {"Vzz_1e21_V_per_m2": 2.22, "asymmetry": 0.17, "Vzz_axis": "at right angles to c", "isotope": "27Al", "quadrupole_coupling_size_MHz": 7.88, "highest_NQR_line_MHz": 2.35}}}, "ground_state": {"method": "r²SCAN", "program": "our DFT code", "energy_above_hull_meV_per_atom": 5, "magnetic_order": "none"}, "notes_on_the_results": {"notes": ["At Al2, a coarser mesh of k-points changes the gradient by 15%.", "By Löwdin's projections, Al1's p orbital along the axis of Vzz holds 0.79 electrons, and the two across it 0.67 each on average; Al3's p orbital along the axis of Vzz holds 0.79 electrons, and the two across it 0.79 each on average; Al4's p orbital along the axis of Vzz holds 0.61 electrons, and the two across it 0.79 each on average. These counts move charge from anions to cations, so they compare only between sites with like neighbours, and to about 0.03 electron. In our tests an imbalance of under 0.2 electron followed the gradient poorly.", "At La and Ni, a coarser mesh of k-points may change the gradient by up to a quarter, or by 0.04 × 10²¹ V/m² where it is small.", "At Ni the asymmetry comes out as 0.00, and 61Ni's coupling and highest NQR line as 0.11 and 0.055 MHz. Only Vzz is given as a value, and it shows only that the gradient is near zero, since in a metal so small a one may be mostly the k-mesh's noise."]}, "run_times": {"this_property": ["Our DFT code, r²SCAN single point with electric field gradients (13 atoms, 1,125 k-points): 12 s on 16 vCPUs (AMD EPYC).", "Our DFT code, r²SCAN single point with electric field gradients (13 atoms, 400 k-points): 17 s on 4 vCPUs (AMD EPYC).", "Our DFT code, r²SCAN single point (13 atoms, 400 k-points): 22 s on 4 vCPUs (AMD EPYC).", "Together these used 5.8 vCPU-minutes."]}}